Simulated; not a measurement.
{"formula": "CaBiBS4", "space_group": "C2/m", "property": "electronic permittivity and Born charges", "method": {"name": "HSE06 perturbation theory, with the ions held, on the structure from r²SCAN+rVV10", "program": "dft", "known_error": "In our tests of HSE06 on 19 crystals without moments, the electronic permittivity was typically 2% from the measured one, and at worst 35% too low."}, "notes": ["The indices and the reflectance, at normal incidence, hold well below the gap and above the vibrations, and the polarisability is by Clausius and Mossotti's relation. A single permittivity is a mean over directions, and the single index and the reflectance follow from the mean electronic permittivity. The principal indices are listed lowest first, and the birefringence is their spread.", "Tensors have x along a and y in the plane of a and b, and a Born tensor is that of the atom at its site's listed position, with a row for each direction of the field. An element's sites are numbered in the structure's order.", "The structure's stability wasn't tested in HSE06.", "The values leave out spin–orbit coupling.", "The remaining notes are on the crystal's structure and ground state.", "With spin–orbit coupling a gap in r²SCAN+rVV10 is usually too narrow, so it needn't be nearer the real one than the gap without."], "caution": "Some of these results are doubtful; see the notes after them.", "values": {"electronic_permittivity": 5.77, "refractive_index": 2.4, "principal_refractive_indices": [2.163, 2.306, 2.704], "birefringence": 0.541, "reflectance_below_the_gap": 0.17, "electronic_polarisability_Å3_per_formula_unit": 23.6, "electronic_permittivity_tensor": [[4.78, 0, -0.23], [0, 7.31, 0], [-0.23, 0, 5.22]], "born_charges_e": [{"site": "Ca", "mean": 2.46, "tensor": [[3.04, 0, 0.27], [0, 2.41, 0], [0.21, 0, 1.91]]}, {"site": "Bi", "mean": 3.75, "tensor": [[2.45, 0, -0.59], [0, 5.22, 0], [-0.48, 0, 3.57]]}, {"site": "B", "mean": 1.57, "tensor": [[0.9, 0, -0.53], [0, 3.28, 0], [-0.59, 0, 0.54]]}, {"site": "S1", "mean": -2.15, "tensor": [[-1.87, 0, 0.56], [0, -3.25, 0], [0.55, 0, -1.31]]}, {"site": "S2", "mean": -2.04, "tensor": [[-2.0, 0, 0.28], [0, -1.88, 0], [-0.22, 0, -2.24]]}, {"site": "S3", "mean": -1.79, "tensor": [[-1.25, -0.02, 0], [0.3, -2.89, -0.06], [0.26, 0.08, -1.23]]}]}, "structure": {"cell": {"a": 12.915, "b": 6.147, "c": 8.519, "beta": 107.36}, "sites": [["Ca", "4i", 0.186, 0, 0.1175], ["Bi", "4i", 0.4789, 0, 0.2543], ["B", "4i", 0.1045, 0, 0.6849], ["S", "4i", 0.0121, 0, 0.8088], ["S", "4i", 0.347, 0, 0.9646], ["S", "8j", 0.15, 0.2532, 0.6228]], "relaxed_in": "r²SCAN+rVV10", "starting_structure": "a calculated one from the Open Quantum Materials Database"}, "ground_state": {"method": "r²SCAN+rVV10", "program": "dft", "energy_above_hull_meV_per_atom": 57, "magnetic_order": "none"}, "notes_on_the_results": {"notes": ["Those differ slightly, which adds to the error of any difference between the runs, and can by itself fail a check.", "The field's k-mesh was a little too coarse. So HSE06's response is corrected by two thirds of the change that r²SCAN shows from that mesh to a converged one, since HSE06's electronic permittivity changed by about that share in our tests. Uncorrected, the mean electronic permittivity is 5.61.", "Light that passes straight through the layers has indices of 2.183 and 2.704, which differ by 0.521.", "The remaining notes are on the crystal's structure and ground state.", "Spin–orbit coupling narrows the gap in r²SCAN+rVV10 little, if at all. In our tests on such compounds of Pb, Bi or Po, that gap was typically 20 to 30% narrower than HSE06's, which may itself be too wide."]}, "run_times": {"this_property": ["HSE06 single point (14 atoms, 15 k-points): 21 s on 16 vCPUs (Intel Xeon).", "HSE06 DFPT permittivity and Born charges with their ground state (14 atoms, 15 k-points): 16 min on 16 vCPUs (Intel Xeon).", "r²SCAN DFPT permittivity and Born charges with their ground state (14 atoms, 15 k-points): 69 s on 16 vCPUs (Intel Xeon).", "r²SCAN DFPT permittivity and Born charges with their ground state (14 atoms, 50 k-points, further k-points of its own for the field's response): 25 s on 16 vCPUs (AMD EPYC).", "Together these used 4.7 vCPU-hours."]}}